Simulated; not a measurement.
{"material": "amorphous SiO₂/largely crystalline HfO₂ with an oxide layer of 75% Ce and 25% Ga", "family": "dipole layers between amorphous silica and largely crystalline hafnia", "design": {"dopant": "Ce", "codopant": "Ga", "share": 25}, "added_cations_1e14_per_cm2": {"Ce": 5.44, "Ga": 1.81}, "method": "Learned potentials made this structure. NEP89 quenched the two films, and PET-MAD relaxed them, and then, with every mass set to 25 u, melted the middle of the stack at 5000 K, held it at 3200 K for 4.5 ps, cooled it to 1400 K in 9 ps and then to 100 K, and relaxed it. r²SCAN at 500 eV (PAW, Γ point, dipole correction) then relaxed it for up to 12 steps, towards 0.12 eV/Å. Atoms tagged 0 stayed where the potentials put them, and those tagged 2 moved as one body. The undoped stacks' and crystalline oxides' values were calculated beforehand in the DFT code, with the same PAW files. A threshold shift is the vacuum step of a blank, which is the same stack with a layer of HfO₂, less this stack's.", "check_against_measurements": "This method missed its check: for six elements, differences between mean shifts were 0.32 V off, where 0.25 was allowed and predicting no change gives 0.44. That supports a large change's direction, and not its size. The other quantities are unchecked. No measured shift was compared for Ce. No measured shift was compared for Ga.", "limits": "There is no silicon channel, gate metal or fixed charge, and the layer was put at the interface by hand. The potentials have no explicit long-range electrostatics. PET-MAD's energies favour large dipoles more than r²SCAN's do, so it probably exaggerates differences between layers. The slab's free faces can set its gap. The melt's height is fixed by an assumed volume for each oxide, which the added thickness mostly repeats.", "note": "This is one small glass. Its step scatters from glass to glass by 0.6 to 1.2 V, depending on the layer, so only the mean of many is a prediction. A state's shares are as the DFT code divides it among the atoms, and another division would give other shares.", "zero_of_the_shifts": "The blank only adds HfO₂ to HfO₂, which should shift nothing, yet its vacuum step lies 0.26 ± 0.05 V from that of the stack with no layer, for an unknown cause. So the zero of these shifts is unsure by about that much, and those from the blank were mostly more negative than the measured ones.", "threshold_shift_of_all_cells_V": {"mean": -0.463, "standard_error": 0.065, "cells": 123, "mean_from_the_stack_with_no_layer": -0.201}, "r2SCAN": {"vacuum_step_hafnia_less_silica_eV": -0.723, "slab_gap_eV": 1.167, "highest_filled_state_shares": {"O": 0.95, "Si": 0.0, "Hf": 0.05, "Ga": 0.0, "Ce": 0.0}, "lowest_empty_state_shares": {"O": 0.04, "Si": 0.0, "Hf": 0.0, "Ga": 0.0, "Ce": 0.96}, "threshold_shift_V": -0.967, "largest_force_left_eV_per_angstrom": 0.117, "dopants": {"Ce": {"effective_coordination_number": 4.89, "oxygen_bond_angstrom": 2.216, "share_of_its_oxygens_on_Si": 0.48, "share_of_its_oxygens_on_Hf": 0.44}, "Ga": {"effective_coordination_number": 4.21, "oxygen_bond_angstrom": 1.872, "share_of_its_oxygens_on_Si": 0.71, "share_of_its_oxygens_on_Hf": 0.0}}, "Si_O_Si_bridges": 40, "oxygens_on_one_Si": 16, "O_O_bonds": 0}, "structure_from_the_learned_potentials": {"cell_angstrom": [10.5, 10.5, 29.0], "elements": "O O O O O O O O O Si O O Si Si O Si Si Si O O O O O O O Si O O O O O Si O O O O O O O O O O Si Si Si O Si O O O Si O O O Si Si O O Si Si Si O Si O Si Si O O Si O Si Si O Hf O O O O O O O Hf Hf O O O Hf Hf O Hf O O O Hf Hf O Hf O O O Hf O O O O O O Hf O O O O Hf O O Hf O Hf Hf O O O O Hf O Hf O O O O O Hf O Hf Hf O Hf Hf O Hf O Hf O O O O Ga Ce O Ce O O Ce O O O O Ga Ce O O O O Ce O O Ce", "tags": "10010001001010111010110111011000110111100011001000000010111011111011000022212112122111212112221111111212121121222111112212211211122222122122212211111111111111111111111", "positions_angstrom": [[4.675, 1.325, 14.299], [7.977, 2.748, 6.826], [0.426, 9.484, 7.409], [1.925, 10.473, 10.138], [2.584, 2.646, 5.699], [4.185, 0.449, 6.16], [9.515, 9.741, 5.222], [1.552, 5.596, 9.802], [2.039, 4.202, 7.725], [7.746, 1.691, 8.022], [2.58, 3.746, 12.361], [6.371, 1.012, 7.565], [2.66, 1.204, 9.389], [0.568, 9.525, 5.782], [4.745, 4.216, 10.793], [5.357, 5.257, 9.683], [1.617, 6.479, 11.155], [9.56, 9.828, 8.196], [6.407, 10.192, 10.274], [1.297, 8.131, 5.285], [8.663, 5.971, 10.141], [4.252, 0.895, 9.498], [8.597, 4.931, 5.585], [8.116, 5.195, 12.482], [7.438, 2.053, 9.61], [0.56, 0.472, 13.306], [0.085, 3.268, 6.197], [0.209, 2.414, 16.312], [5.919, 6.543, 10.585], [8.351, 9.051, 7.441], [9.152, 0.88, 8.026], [5.559, 10.349, 6.818], [1.689, 4.011, 18.195], [0.407, 6.143, 12.113], [2.138, 6.81, 7.461], [2.206, 2.554, 10.112], [9.7, 9.325, 9.719], [7.254, 0.576, 14.599], [3.129, 6.148, 11.76], [9.245, 4.48, 8.169], [2.243, 1.184, 7.851], [7.773, 6.522, 7.536], [9.764, 7.015, 16.139], [2.554, 9.294, 11.01], [9.147, 3.828, 6.66], [1.614, 5.299, 5.402], [5.996, 0.768, 13.572], [8.038, 7.598, 5.199], [1.598, 0.23, 5.449], [6.657, 4.666, 8.796], [1.607, 3.85, 6.207], [4.051, 5.562, 8.719], [10.165, 6.702, 6.565], [6.602, 9.758, 5.678], [7.188, 1.015, 10.856], [1.216, 6.734, 6.126], [0.112, 9.727, 12.316], [2.994, 9.419, 12.545], [5.005, 9.949, 9.53], [2.69, 1.112, 6.282], [3.869, 4.658, 12.102], [1.645, 8.011, 10.706], [9.348, 9.53, 11.302], [4.067, 8.911, 10.369], [1.498, 2.824, 11.558], [8.066, 5.465, 8.716], [6.38, 1.549, 12.171], [8.604, 0.472, 11.364], [8.619, 6.443, 6.163], [5.19, 9.317, 8.05], [2.451, 5.576, 8.473], [8.099, 9.102, 5.829], [5.553, 3.969, 21.983], [4.083, 7.47, 23.371], [2.787, 2.223, 23.746], [6.556, 7.388, 18.275], [5.23, 9.22, 23.796], [9.453, 9.142, 19.543], [6.93, 2.27, 20.184], [8.082, 3.971, 21.793], [3.479, 7.636, 14.466], [6.669, 5.72, 22.274], [1.418, 2.223, 22.271], [1.696, 2.239, 20.113], [1.72, 0.623, 18.131], [7.742, 9.2, 16.924], [1.42, 9.222, 22.268], [0.38, 5.591, 18.524], [10.481, 2.22, 23.797], [3.094, 0.406, 19.583], [9.411, 5.788, 19.942], [2.788, 9.224, 23.743], [2.786, 5.726, 23.745], [4.083, 0.47, 23.373], [8.292, 3.99, 19.676], [4.197, 2.144, 20.052], [3.033, 3.918, 19.691], [6.895, 3.967, 18.152], [1.754, 7.206, 18.186], [1.49, 0.045, 14.558], [5.887, 9.462, 18.004], [2.833, 7.472, 21.786], [1.774, 9.23, 20.1], [5.228, 5.719, 23.796], [2.444, 8.928, 16.538], [8.037, 5.722, 23.75], [9.647, 4.005, 18.138], [5.616, 2.257, 18.622], [0.303, 3.972, 21.984], [4.288, 6.304, 16.964], [0.304, 7.472, 21.983], [10.481, 9.221, 23.796], [9.334, 7.471, 23.376], [4.496, 0.625, 18.013], [9.491, 7.066, 17.798], [5.568, 5.581, 18.391], [4.83, 5.038, 13.322], [2.639, 7.002, 16.193], [4.082, 3.969, 23.374], [8.083, 0.471, 21.792], [6.969, 9.297, 20.045], [8.039, 2.223, 23.751], [8.084, 7.47, 21.792], [0.429, 2.309, 18.383], [1.64, 5.657, 20.187], [6.67, 2.222, 22.276], [7.002, 0.763, 18.125], [5.342, 9.181, 16.074], [4.235, 8.986, 19.297], [2.832, 0.472, 21.787], [5.555, 0.472, 21.984], [9.335, 0.47, 23.375], [0.304, 0.471, 21.98], [1.418, 5.723, 22.27], [2.986, 7.501, 19.752], [5.229, 2.22, 23.801], [6.671, 9.221, 22.273], [8.372, 0.452, 19.613], [5.557, 7.47, 21.983], [9.333, 3.971, 23.378], [8.038, 9.224, 23.749], [8.155, 7.467, 19.586], [2.83, 3.972, 21.79], [10.48, 5.722, 23.798], [6.582, 7.159, 13.388], [10.056, 8.562, 15.764], [7.541, 6.777, 11.562], [3.482, 10.091, 14.974], [1.441, 1.467, 12.39], [8.95, 1.758, 15.741], [8.416, 8.34, 11.844], [4.162, 5.809, 19.8], [4.64, 7.751, 12.685], [0.662, 6.134, 16.135], [7.604, 3.414, 15.068], [6.904, 5.675, 20.134], [8.409, 6.53, 15.391], [9.668, 4.951, 11.531], [0.432, 9.33, 17.843], [5.636, 9.659, 13.334], [9.636, 0.647, 17.864], [9.765, 1.203, 13.899], [4.402, 3.825, 18.17], [6.908, 5.07, 14.335], [0.022, 3.41, 11.346], [9.452, 2.195, 19.866], [7.384, 8.821, 15.052]]}, "structure_after_r2SCAN": {"cell_angstrom": [10.5, 10.5, 29.0], "elements": "O O O O O O O O O Si O O Si Si O Si Si Si O O O O O O O Si O O O O O Si O O O O O O O O O O Si Si Si O Si O O O Si O O O Si Si O O Si Si Si O Si O Si Si O O Si O Si Si O Hf O O O O O O O Hf Hf O O O Hf Hf O Hf O O O Hf Hf O Hf O O O Hf O O O O O O Hf O O O O Hf O O Hf O Hf Hf O O O O Hf O Hf O O O O O Hf O Hf Hf O Hf Hf O Hf O Hf O O O O Ga Ce O Ce O O Ce O O O O Ga Ce O O O O Ce O O Ce", "tags": "10010001001010111010110111011000110111100011001000000010111011111011000022212112122111212112221111111212121121222111112212211211122222122122212211111111111111111111111", "positions_angstrom": [[4.594, 1.344, 14.183], [7.977, 2.748, 6.826], [0.426, 9.484, 7.409], [1.882, 10.471, 10.111], [2.584, 2.646, 5.699], [4.185, 0.449, 6.16], [9.515, 9.741, 5.222], [1.538, 5.596, 9.793], [2.039, 4.202, 7.725], [7.746, 1.691, 8.022], [2.56, 3.721, 12.356], [6.371, 1.012, 7.565], [2.637, 1.206, 9.391], [0.568, 9.525, 5.782], [4.738, 4.202, 10.783], [5.352, 5.248, 9.678], [1.607, 6.465, 11.152], [9.56, 9.828, 8.196], [6.402, 10.19, 10.238], [1.297, 8.131, 5.285], [8.66, 5.992, 10.132], [4.229, 0.894, 9.509], [8.597, 4.931, 5.585], [8.092, 5.186, 12.454], [7.438, 2.068, 9.598], [0.485, 0.448, 13.294], [0.085, 3.268, 6.197], [0.14, 2.393, 16.183], [5.896, 6.538, 10.58], [8.351, 9.051, 7.441], [9.152, 0.88, 8.026], [5.559, 10.349, 6.818], [1.646, 4.01, 18.047], [0.4, 6.133, 12.116], [2.138, 6.81, 7.461], [2.177, 2.545, 10.117], [9.682, 9.304, 9.713], [7.149, 0.6, 14.526], [3.118, 6.117, 11.746], [9.245, 4.48, 8.169], [2.243, 1.184, 7.851], [7.773, 6.522, 7.536], [9.725, 7.028, 16.009], [2.514, 9.311, 11.002], [9.147, 3.828, 6.66], [1.614, 5.299, 5.402], [5.92, 0.784, 13.476], [8.038, 7.598, 5.199], [1.598, 0.23, 5.449], [6.657, 4.666, 8.796], [1.607, 3.85, 6.207], [4.051, 5.562, 8.719], [10.165, 6.702, 6.565], [6.602, 9.758, 5.678], [7.171, 1.017, 10.822], [1.216, 6.734, 6.126], [0.092, 9.701, 12.281], [2.957, 9.472, 12.527], [4.987, 9.952, 9.524], [2.69, 1.112, 6.282], [3.851, 4.628, 12.09], [1.649, 7.998, 10.721], [9.315, 9.521, 11.286], [4.038, 8.921, 10.363], [1.46, 2.815, 11.558], [8.066, 5.465, 8.716], [6.333, 1.583, 12.098], [8.574, 0.463, 11.349], [8.619, 6.443, 6.163], [5.19, 9.317, 8.05], [2.451, 5.576, 8.473], [8.099, 9.102, 5.829], [5.516, 3.97, 21.821], [4.046, 7.471, 23.209], [2.751, 2.224, 23.584], [6.538, 7.39, 18.095], [5.193, 9.22, 23.634], [9.414, 9.137, 19.397], [6.891, 2.27, 20.016], [8.046, 3.972, 21.631], [3.417, 7.618, 14.346], [6.633, 5.72, 22.112], [1.382, 2.223, 22.109], [1.668, 2.236, 19.954], [1.705, 0.623, 17.969], [7.736, 9.246, 16.754], [1.383, 9.222, 22.106], [0.33, 5.583, 18.387], [10.444, 2.22, 23.635], [3.071, 0.395, 19.421], [9.369, 5.79, 19.792], [2.752, 9.225, 23.581], [2.75, 5.726, 23.582], [4.046, 0.47, 23.211], [8.244, 3.988, 19.522], [4.162, 2.136, 19.876], [3.001, 3.922, 19.532], [6.856, 3.972, 17.989], [1.7, 7.193, 18.032], [1.403, 0.029, 14.552], [5.873, 9.464, 17.85], [2.796, 7.472, 21.624], [1.738, 9.228, 19.917], [5.191, 5.72, 23.634], [2.432, 8.9, 16.443], [8.001, 5.723, 23.588], [9.601, 3.995, 17.996], [5.573, 2.26, 18.456], [0.266, 3.973, 21.822], [4.222, 6.33, 16.852], [0.267, 7.473, 21.821], [10.445, 9.222, 23.634], [9.297, 7.472, 23.214], [4.471, 0.606, 17.833], [9.46, 7.091, 17.66], [5.534, 5.587, 18.257], [4.802, 4.989, 13.318], [2.574, 6.972, 16.064], [4.045, 3.97, 23.212], [8.046, 0.472, 21.63], [6.927, 9.306, 19.859], [8.002, 2.224, 23.589], [8.048, 7.471, 21.63], [0.4, 2.308, 18.258], [1.606, 5.665, 20.023], [6.634, 2.222, 22.114], [6.984, 0.784, 17.958], [5.327, 9.15, 15.906], [4.206, 8.978, 19.13], [2.796, 0.472, 21.625], [5.518, 0.472, 21.822], [9.299, 0.47, 23.213], [0.268, 0.472, 21.818], [1.381, 5.724, 22.108], [2.953, 7.496, 19.594], [5.193, 2.221, 23.639], [6.634, 9.222, 22.111], [8.334, 0.46, 19.473], [5.52, 7.471, 21.821], [9.296, 3.971, 23.216], [8.002, 9.224, 23.587], [8.118, 7.468, 19.432], [2.794, 3.972, 21.627], [10.443, 5.722, 23.636], [6.515, 7.144, 13.334], [10.046, 8.562, 15.623], [7.514, 6.771, 11.553], [3.418, 10.131, 14.948], [1.364, 1.464, 12.397], [8.858, 1.734, 15.709], [8.37, 8.346, 11.852], [4.129, 5.814, 19.655], [4.586, 7.782, 12.609], [0.592, 6.106, 15.985], [7.509, 3.392, 15.017], [6.859, 5.68, 19.965], [8.359, 6.548, 15.282], [9.651, 4.961, 11.514], [0.402, 9.326, 17.716], [5.613, 9.679, 13.18], [9.615, 0.64, 17.766], [9.644, 1.108, 13.86], [4.365, 3.836, 18.012], [6.869, 5.061, 14.302], [-0.007, 3.417, 11.332], [9.42, 2.203, 19.735], [7.365, 8.846, 14.879]]}, "run_times": ["melt and quench of 2 cells with the learned potential PET-MAD, 64 runs (167 atoms): 2,063 to 5,001 s each on 4 vCPUs (AMD EPYC, Intel Xeon).", "r²SCAN relaxation, 128 runs (167 atoms): 434 to 13,799 s each on 16 vCPUs (AMD EPYC, Intel Xeon).", "HSE06 single point, 4 runs (167 atoms): 563 to 1,136 s each on 16 vCPUs (AMD EPYC, Intel Xeon)."]}